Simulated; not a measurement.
{"formula": "Mg8Mn3O11", "space_group": "R-3m", "property": "effective masses", "method": {"name": "r²SCAN+U without spin–orbit coupling or phonons, as the bare bands' conductivity masses, averaged over each edge's carriers at 300 K", "program": "The DFT code and BoltzTraP2 26.3.1"}, "notes": ["A carrier's mass is the harmonic mean over directions.", "The distance to the next band is the least at one k-point, among the states within 0.1 eV of the edge.", "The masses are averaged over magnetic domains.", "The moments are held in their order, which a real crystal may have lost at 300 K. Another order, even of nearly the same energy, can halve or double a heavy mass.", "Values are capped at 50 mₑ. A heavier mass is only rough, and the interpolation's noise can make it far too light.", "These masses can depend strongly on the U, and with the same U two codes differed by a quarter in one of our tests. Real carriers in such a crystal may hop as small polarons, which are left out.", "The remaining notes are on the crystal's structure and ground state.", "A non-collinear magnetic order, of which none was calculated, may be lower.", "In our tests on oxides of divalent Mn or Ni, the gap in r²SCAN with a U was mostly too narrow, by up to 1.8 eV.", "r²SCAN+U can choose the wrong magnetic order, or give one to a crystal that really has none."], "caution": "Some of these results are doubtful; see the notes after them.", "values": {"electron_mass_mₑ": 0.46, "electron_masses_by_direction_mₑ": {"in the ab plane": 0.4, "along c": 0.69}, "electron_density_of_states_mass_mₑ": 0.42, "effective_density_of_conduction_states_at_300_K_per_cm3": 6.9e+18, "distance_to_the_next_conduction_band_of_its_spin_eV": 0.16, "hole_mass_mₑ": 8.9, "hole_masses_by_direction_mₑ": {"in the ab plane": 6.0, "along c": "over 50"}, "hole_density_of_states_mass_mₑ": 15, "effective_density_of_valence_states_at_300_K_per_cm3": 1.4e+21, "distance_to_the_next_valence_band_of_its_spin_eV": 0.0}, "structure": {"cell": {"a": 3.013, "c": 81.915}, "sites": [["Mg", "6c", 0, 0, 0.1814], ["Mg", "6c", 0, 0, 0.2728], ["Mg", "6c", 0, 0, 0.3643], ["Mg", "6c", 0, 0, 0.4557], ["Mn", "3a", 0, 0, 0], ["Mn", "6c", 0, 0, 0.0914], ["O", "3b", 0, 0, 0.5], ["O", "6c", 0, 0, 0.0457], ["O", "6c", 0, 0, 0.1372], ["O", "6c", 0, 0, 0.2254], ["O", "6c", 0, 0, 0.3168], ["O", "6c", 0, 0, 0.4083]], "relaxed_in": "r²SCAN+U (U = 1.7 eV on Mn)", "starting_structure": "a calculated one from the Materials Project"}, "ground_state": {"method": "r²SCAN+U", "program": "dft", "energy_above_hull_meV_per_atom": 14, "magnetic_order": "antiferromagnetic"}, "notes_on_the_results": {"notes": ["Holes: 5.97 mₑ in the ab plane and 750 along c, with a harmonic mean of 8.92. Their density-of-states mass, with all bands and valleys, is 14.5 mₑ. At the edge's own wavevector, the next band of its spin lies 0.03 eV lower. Among the states within 0.1 eV of the edge, that vertical distance falls to zero.", "The magnetic cell is twice as large as the crystal's primitive cell. That folds the bands, so the next band can be the same one, brought from another wavevector."], "on_the_method": {"known_error": "We have no test on magnets or on bands as narrow as its holes', whose masses depend strongly on the functional and the U, and whose real carriers often hop as small polarons."}}, "run_times": {"this_property": ["r²SCAN+U single point with band energies, 6 runs (44 atoms, 120 k-points, spin-polarised): from 47 s (bands at 40 k-points) to 3.0 min (bands at 320 k-points) on 16 vCPUs (AMD EPYC), summing to 11 min.", "BoltzTraP2, band interpolation and Boltzmann transport (44 atoms, 16 bands, 478 irreducible k-points): 21 s on 4 vCPUs (AMD EPYC).", "Together these used 3.1 vCPU-hours."]}}